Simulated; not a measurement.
{"material": "LaAlO₃/SrTiO₃ on LSAT(001)", "family": "junctions of perovskite oxides", "design": {"substrate": "LSAT", "face": "001", "first": "LaAlO3", "second": "SrTiO3"}, "junction": "LaAlO₃/SrTiO₃ on LSAT(001)", "structure": "perovskite", "substrate": "LSAT", "face": "(001)", "method": {"program": "dft", "version": "0.2.0 for most permittivities and relaxations of superlattices", "settings": "PAW at 520 eV. Each layer is relaxed in r²SCAN as a strained bulk crystal. Its band edges are those of a dielectric-dependent hybrid, which is PBE0 with its share of exact exchange set once to the inverse of the layer's electronic permittivity in r²SCAN. r²SCAN adds the shifts from a finer k-mesh and from spin–orbit coupling. The potentials at the atoms of an r²SCAN superlattice line up the two layers, whose middles are held while the interfaces relax, and the barriers are the mean of its two interfaces'."}, "check_against_measurements": {"summary": "The barrier for holes was compared with five measured junctions (Schafranek et al., 2011; Treske et al., 2015; Baniecki et al., 2017; Kim et al., 2019; Hoffmann et al., 2026), which are too few for a verdict. Two of the five are photoemission values that their authors think 0.3 and 0.4 eV too small, and two more junctions were left out since laboratories disagree. Its mean error was 0.58 eV in a value, more than the measured values' mean size of 0.34 eV, and 0.43 eV in a change between two junctions, which beats predicting no change (0.73 eV) only through one of the five. Two barriers calculated as 1.1 eV were measured as 0.16 and 0.30 eV, and one calculated as −0.54 eV as 0.15 eV. HSE06, which hadn't been chosen beforehand, did better on the same five, with 0.37 eV in a value and 0.16 eV in a change. The barrier for electrons did worse than predicting no change, with a mean error of 1.2 eV on six junctions, whose values were derived from valence offsets and gaps, or from tunnelling fits that their authors call underestimates (Kim et al., 2017 and 2019; Cho et al., 2021). Alloys and the gaps are unchecked.", "properties": {"barrier for holes": {"bar": "missed, with too few cases, an error in a change of 0.43 eV, against a bar of 0.35 and 0.73 for predicting no change, and an error in a value of 0.58 eV, against a bar of 0.17", "least_change_taken_as_resolved": "0.75 eV"}}, "failed": {"barrier for electrons": "an error in a change of 0.83 eV, against a bar of 0.13 and 0.27 for predicting no change"}}, "warnings": "An alloy is one small ordered cell, the interfaces are undoped, and the atoms don't vibrate. Whether a layer could be grown, or would relax its strain, separate or take another structure, is untested. Each bulk layer keeps a centre of inversion, so a ferroelectric is calculated unpolarised. The superlattice's free planes can polarise. In five junctions with a titanate, barring their moves in the plane changed the r²SCAN line-up by up to 0.05 eV. Relaxed in the DFT code's r²SCAN, eleven alloys' lattice constants lay from 0.1% below to 0.8% above the interpolated ones, so an alloy's strains can be out by that much. Two B cations in equal amounts are in rock-salt order, whose gap may be far from a random alloy's. The layers share an AO plane at one interface and a BO₂ plane at the other, and the barriers are the mean of the two. Those planes leave no charge even where the cations' valences differ, so any electron gas is left out.", "definitions": "The barrier for electrons is the second layer's conduction edge less the first's, and that for holes is the first's valence edge less the second's. Of the four methods, the last is the result, and the only one that the check against measurements speaks of. The substrate only sets the lattice in the plane. Strain is positive under tension, against a lattice that in an alloy is interpolated linearly between calculated ones.", "barriers_from_the_first_layer_into_the_second_eV": {"r²SCAN": {"electrons": -1.794, "holes": 0.192}, "HSE06": {"electrons": -1.532, "holes": 0.113}, "dielectric-dependent hybrid": {"electrons": -1.724, "holes": -0.174}, "that hybrid with spin–orbit coupling": {"electrons": -1.738, "holes": -0.178}}, "calculated_alignment": "straddling (type I)", "layers": [{"material": "LaAlO₃", "is_an_ordered_model_of_an_alloy": false, "strains_along_the_cell_vectors_in_the_plane_percent": [1.86, 1.86], "principal_strains_in_the_plane_percent": [1.86, 1.86], "strain_along_the_growth_percent": -1.51, "mean_bonds_A": {"Al–O": 1.919}, "mean_B_O_B_angles_degrees": {"in the plane": 170.5, "across the plane": 165.8}, "electronic_permittivity_r2scan": 4.39, "share_of_exact_exchange": 0.228, "orbitals_of_the_edges_r2scan": {"valence": {"O 2p": 0.943, "La 5p": 0.005, "La 5d": 0.046}, "conduction": {"O 2s": 0.054, "O 2p": 0.026, "La 5d": 0.884, "La 4f": 0.033}}, "gap_eV": {"r²SCAN": 3.996, "HSE06": 4.895, "dielectric-dependent hybrid": 5.447, "that hybrid with spin–orbit coupling": 5.449}, "structure_before_relaxing_A": {"symbols": ["O", "O", "O", "O", "O", "O", "O", "O", "O", "O", "O", "O", "Al", "Al", "Al", "Al", "La", "La", "La", "La"], "cell": [[5.463, 0.0, 0.0], [0.0, 5.463, 0.0], [0.0, 0.0, 7.500398]], "positions": [[1.229175, 1.502325, -0.187521], [3.960675, 1.229175, 0.187521], [1.502325, 4.233825, -0.187521], [4.233825, 3.960675, 0.187521], [0.273135, 0.0, 1.875099], [2.458365, 2.7315, 1.875099], [1.229175, 1.502325, 3.937719], [3.960675, 1.229175, 3.562678], [1.502325, 4.233825, 3.937719], [4.233825, 3.960675, 3.562678], [-0.273135, 0.0, 5.625298], [3.004635, 2.7315, 5.625298], [0.0, 0.0, 0.0], [2.7315, 2.7315, 0.0], [0.0, 0.0, 3.750199], [2.7315, 2.7315, 3.750199], [2.7315, 0.0, 1.875099], [0.0, 2.7315, 1.875099], [2.7315, 0.0, 5.625298], [0.0, 2.7315, 5.625298]]}, "structure_after_relaxing_A": {"symbols": ["O", "O", "O", "O", "O", "O", "O", "O", "O", "O", "O", "O", "Al", "Al", "Al", "Al", "La", "La", "La", "La"], "cell": [[5.463, 0.0, 0.0], [0.0, 5.463, 0.0], [0.0, 0.0, 7.469454]], "positions": [[1.365302, 1.366309, 7.308407], [4.096802, 1.365191, 0.161047], [1.366198, 4.097809, 7.308407], [4.097698, 4.096691, 0.161047], [0.232575, 0.000103, 1.867364], [2.498925, 2.731603, 1.867364], [1.365302, 1.366309, 3.895774], [4.096802, 1.365191, 3.57368], [1.366198, 4.097809, 3.895774], [4.097698, 4.096691, 3.57368], [5.230425, -0.000103, 5.602091], [2.964075, 2.731397, 5.602091], [0.0, 0.0, 0.0], [2.7315, 2.7315, 0.0], [0.0, 0.0, 3.734727], [2.7315, 2.7315, 3.734727], [2.729962, -0.000372, 1.867364], [0.001538, 2.731128, 1.867364], [2.733038, 0.000372, 5.602091], [-0.001538, 2.731872, 5.602091]]}}, {"material": "SrTiO₃", "is_an_ordered_model_of_an_alloy": false, "strains_along_the_cell_vectors_in_the_plane_percent": [-1.1, -1.1], "principal_strains_in_the_plane_percent": [-1.1, -1.1], "strain_along_the_growth_percent": 0.93, "mean_bonds_A": {"Ti–O": 1.951}, "mean_B_O_B_angles_degrees": {"in the plane": 168.9, "across the plane": 180.0}, "electronic_permittivity_r2scan": 5.64, "share_of_exact_exchange": 0.177, "orbitals_of_the_edges_r2scan": {"valence": {"O 2p": 0.989, "Ti 3d": 0.011}, "conduction": {"O 2p": 0.012, "Ti 3d": 0.988}}, "gap_eV": {"r²SCAN": 2.394, "HSE06": 3.476, "dielectric-dependent hybrid": 3.549, "that hybrid with spin–orbit coupling": 3.533}, "structure_before_relaxing_A": {"symbols": ["O", "O", "O", "O", "O", "O", "O", "O", "O", "O", "O", "O", "Ti", "Ti", "Ti", "Ti", "Sr", "Sr", "Sr", "Sr"], "cell": [[5.463, 0.0, 0.0], [0.0, 5.463, 0.0], [0.0, 0.0, 7.864221]], "positions": [[1.229175, 1.502325, -0.196608], [3.960675, 1.229175, 0.196608], [1.502325, 4.233825, -0.196608], [4.233825, 3.960675, 0.196608], [0.273146, 0.0, 1.966055], [2.458354, 2.7315, 1.966055], [1.502325, 1.229175, 4.128719], [4.233825, 1.502325, 3.735502], [1.229175, 3.960675, 4.128719], [3.960675, 4.233825, 3.735502], [-0.273146, 0.0, 5.898166], [3.004646, 2.7315, 5.898166], [0.0, 0.0, 0.0], [2.7315, 2.7315, 0.0], [0.0, 0.0, 3.932111], [2.7315, 2.7315, 3.932111], [2.7315, 0.0, 1.966055], [0.0, 2.7315, 1.966055], [2.7315, 0.0, 5.898166], [0.0, 2.7315, 5.898166]]}, "structure_after_relaxing_A": {"symbols": ["O", "O", "O", "O", "O", "O", "O", "O", "O", "O", "O", "O", "Ti", "Ti", "Ti", "Ti", "Sr", "Sr", "Sr", "Sr"], "cell": [[5.463, 0.0, 0.0], [0.0, 5.463, 0.0], [0.0, -1.7e-05, 7.884964]], "positions": [[1.232698, 1.498786, 7.884977], [3.964198, 1.232697, -1.3e-05], [1.498802, 4.230286, 7.884977], [4.230302, 3.964197, -1.3e-05], [-0.00034, -4e-06, 1.971241], [2.73184, 2.731496, 1.971241], [1.498802, 1.232688, 3.942469], [4.230302, 1.498795, 3.942495], [1.232698, 3.964188, 3.942469], [3.964198, 4.230295, 3.942495], [5.46334, -1.3e-05, 5.913723], [2.73116, 2.731487, 5.913723], [0.0, 0.0, -0.0], [2.7315, 2.7315, -0.0], [-0.0, -9e-06, 3.942482], [2.7315, 2.731491, 3.942482], [2.731104, -4e-06, 1.971241], [0.000396, 2.731496, 1.971241], [2.731896, -1.3e-05, 5.913723], [-0.000396, 2.731487, 5.913723]]}}], "superlattice": {"thicknesses_A": {"LaAlO₃": 20.5, "SrTiO₃": 25.6}, "atoms_held": [1, 3, 6, 8, 11, 14, 17, 20, 23, 26, 29, 31, 34, 36, 39, 42, 45, 48, 51, 53, 56, 59, 63, 66, 70, 73, 76, 79, 82, 85, 89, 92, 95, 98, 102, 105, 108, 111, 115, 118], "structure_before_relaxing_A": {"symbols": ["O", "O", "O", "O", "O", "O", "O", "O", "O", "O", "O", "O", "O", "O", "O", "O", "O", "O", "O", "O", "O", "O", "O", "O", "O", "O", "O", "O", "O", "O", "O", "O", "O", "Al", "Al", "Al", "Al", "Al", "Al", "Al", "Al", "Al", "Al", "Al", "La", "La", "La", "La", "La", "La", "La", "La", "La", "La", "La", "O", "O", "O", "O", "O", "O", "O", "O", "O", "O", "O", "O", "O", "O", "O", "O", "O", "O", "O", "O", "O", "O", "O", "O", "O", "O", "O", "O", "O", "O", "O", "O", "O", "O", "O", "O", "O", "O", "O", "Ti", "Ti", "Ti", "Ti", "Ti", "Ti", "Ti", "Ti", "Ti", "Ti", "Ti", "Ti", "Ti", "Sr", "Sr", "Sr", "Sr", "Sr", "Sr", "Sr", "Sr", "Sr", "Sr", "Sr", "Sr", "Sr"], "cell": [[5.463, 0.0, 0.0], [0.0, 5.463, 0.0], [0.0, -5.5e-05, 46.167132]], "positions": [[1.365302, 1.366254, 46.006084], [1.365302, 1.366309, 7.308407], [1.365302, 1.366309, 14.777861], [4.096802, 1.365191, 7.630501], [4.096802, 1.365191, 15.099955], [1.366198, 4.097754, 46.006084], [1.366198, 4.097809, 7.308407], [1.366198, 4.097809, 14.777861], [4.097698, 4.096691, 7.630501], [4.097698, 4.096691, 15.099955], [0.232575, 0.000103, 1.867364], [0.232575, 0.000103, 9.336818], [0.232575, 0.000103, 16.806272], [2.498925, 2.731603, 1.867364], [2.498925, 2.731603, 9.336818], [2.498925, 2.731603, 16.806272], [1.365302, 1.366309, 3.895774], [1.365302, 1.366309, 11.365228], [1.365302, 1.366309, 18.834682], [4.096802, 1.365191, 3.57368], [4.096802, 1.365191, 11.043134], [4.096802, 1.365191, 18.512588], [1.366198, 4.097809, 3.895774], [1.366198, 4.097809, 11.365228], [1.366198, 4.097809, 18.834682], [4.097698, 4.096691, 3.57368], [4.097698, 4.096691, 11.043134], [4.097698, 4.096691, 18.512588], [5.230425, 5.462897, 5.602091], [5.230425, 5.462897, 13.071545], [2.964075, 2.731397, 5.602091], [2.964075, 2.731397, 13.071545], [2.964075, 2.731397, 20.540999], [0.0, 0.0, -0.0], [0.0, 0.0, 7.469454], [0.0, 0.0, 14.938908], [2.7315, 2.7315, 7.469454], [2.7315, 2.7315, 14.938908], [0.0, 0.0, 3.734727], [0.0, 0.0, 11.204181], [0.0, 0.0, 18.673635], [2.7315, 2.7315, 3.734727], [2.7315, 2.7315, 11.204181], [2.7315, 2.7315, 18.673635], [2.729962, 5.462628, 1.867364], [2.729962, 5.462628, 9.336818], [2.729962, 5.462628, 16.806272], [0.001538, 2.731128, 1.867364], [0.001538, 2.731128, 9.336818], [0.001538, 2.731128, 16.806272], [2.733038, 0.000372, 5.602091], [2.733038, 0.000372, 13.071545], [5.461462, 2.731872, 5.602091], [5.461462, 2.731872, 13.071545], [5.461462, 2.731872, 20.540999], [1.232698, 1.498799, 22.512253], [1.232698, 1.498782, 30.397216], [1.232698, 1.498765, 38.28218], [3.964198, 1.232693, 22.512226], [3.964198, 1.232676, 30.39719], [3.964198, 1.232659, 38.282155], [3.964198, 1.232642, 46.167118], [1.498802, 4.230299, 22.512253], [1.498802, 4.230282, 30.397216], [1.498802, 4.230265, 38.28218], [4.230302, 3.964193, 22.512226], [4.230302, 3.964176, 30.39719], [4.230302, 3.964159, 38.282155], [4.230302, 3.964142, 46.167118], [5.46266, -8e-06, 24.48348], [5.46266, -2.5e-05, 32.368445], [5.46266, -4.2e-05, 40.253408], [2.73184, 2.731492, 24.48348], [2.73184, 2.731475, 32.368445], [2.73184, 2.731458, 40.253408], [1.498802, 1.232684, 26.454709], [1.498802, 1.232667, 34.339673], [1.498802, 1.23265, 42.224636], [4.230302, 1.498791, 26.454734], [4.230302, 1.498774, 34.339698], [4.230302, 1.498757, 42.224662], [1.232698, 3.964184, 26.454709], [1.232698, 3.964167, 34.339673], [1.232698, 3.96415, 42.224636], [3.964198, 4.230291, 26.454734], [3.964198, 4.230274, 34.339698], [3.964198, 4.230257, 42.224662], [0.00034, -0.0, 20.540998], [0.00034, -1.7e-05, 28.425962], [0.00034, -3.4e-05, 36.310926], [0.00034, -5.1e-05, 44.195891], [2.73116, 2.731483, 28.425962], [2.73116, 2.731466, 36.310926], [2.73116, 2.731449, 44.195891], [0.0, -4e-06, 22.51224], [0.0, -2.1e-05, 30.397204], [0.0, -3.8e-05, 38.282168], [2.7315, 2.731496, 22.51224], [2.7315, 2.731479, 30.397204], [2.7315, 2.731462, 38.282168], [2.7315, 2.7315, 0.0], [0.0, -1.3e-05, 26.454722], [0.0, -3e-05, 34.339686], [0.0, -4.7e-05, 42.22465], [2.7315, 2.731487, 26.454722], [2.7315, 2.73147, 34.339686], [2.7315, 2.731453, 42.22465], [2.731104, -8e-06, 24.48348], [2.731104, -2.5e-05, 32.368445], [2.731104, -4.2e-05, 40.253408], [0.000396, 2.731492, 24.48348], [0.000396, 2.731475, 32.368445], [0.000396, 2.731458, 40.253408], [2.731896, -0.0, 20.540998], [2.731896, -1.7e-05, 28.425962], [2.731896, -3.4e-05, 36.310926], [2.731896, -5.1e-05, 44.195891], [5.462604, 2.731483, 28.425962], [5.462604, 2.731466, 36.310926], [5.462604, 2.731449, 44.195891]]}, "structure_after_relaxing_A": {"symbols": ["O", "O", "O", "O", "O", "O", "O", "O", "O", "O", "O", "O", "O", "O", "O", "O", "O", "O", "O", "O", "O", "O", "O", "O", "O", "O", "O", "O", "O", "O", "O", "O", "O", "Al", "Al", "Al", "Al", "Al", "Al", "Al", "Al", "Al", "Al", "Al", "La", "La", "La", "La", "La", "La", "La", "La", "La", "La", "La", "O", "O", "O", "O", "O", "O", "O", "O", "O", "O", "O", "O", "O", "O", "O", "O", "O", "O", "O", "O", "O", "O", "O", "O", "O", "O", "O", "O", "O", "O", "O", "O", "O", "O", "O", "O", "O", "O", "O", "Ti", "Ti", "Ti", "Ti", "Ti", "Ti", "Ti", "Ti", "Ti", "Ti", "Ti", "Ti", "Ti", "Sr", "Sr", "Sr", "Sr", "Sr", "Sr", "Sr", "Sr", "Sr", "Sr", "Sr", "Sr", "Sr"], "cell": [[5.463, 0.0, 0.0], [0.0, 5.463, 0.0], [0.0, -5.5e-05, 46.167132]], "positions": [[1.332298, 1.372149, 46.061503], [1.365302, 1.366309, 7.308407], [1.353983, 1.377745, 14.784655], [4.096802, 1.365191, 7.630501], [4.083434, 1.354379, 15.088323], [1.381273, 4.134205, 46.06116], [1.366198, 4.097809, 7.308407], [1.37435, 4.108431, 14.786913], [4.097698, 4.096691, 7.630501], [4.103468, 4.091538, 15.08729], [0.208504, -0.003324, 1.861683], [0.232575, 0.000103, 9.336818], [0.198676, 0.002367, 16.80108], [2.531162, 2.727704, 1.891743], [2.498925, 2.731603, 9.336818], [2.535614, 2.731737, 16.800608], [1.382713, 1.348138, 3.887104], [1.365302, 1.366309, 11.365228], [1.36402, 1.366037, 18.779434], [4.112463, 1.380081, 3.578795], [4.096802, 1.365191, 11.043134], [4.13361, 1.410651, 18.568314], [1.351608, 4.078989, 3.886724], [1.366198, 4.097809, 11.365228], [1.309031, 4.049677, 18.783643], [4.081833, 4.109256, 3.578202], [4.097698, 4.096691, 11.043134], [4.076561, 4.116638, 18.553867], [5.233828, 5.46293, 5.600555], [5.230425, 5.462897, 13.071545], [2.960832, 2.731689, 5.60659], [2.964075, 2.731397, 13.071545], [2.870113, 2.735723, 20.571745], [0.008857, -0.002047, -0.046024], [0.0, 0.0, 7.469454], [-0.007297, 0.001808, 14.937427], [2.7315, 2.7315, 7.469454], [2.737542, 2.733318, 14.937529], [-0.003933, -0.001988, 3.729799], [0.0, 0.0, 11.204181], [0.009538, 0.005122, 18.663236], [2.737104, 2.729548, 3.754586], [2.7315, 2.7315, 11.204181], [2.712849, 2.73545, 18.663046], [2.724503, 5.462229, 1.853292], [2.729962, 5.462628, 9.336818], [2.729208, 5.469216, 16.82272], [-0.000804, 2.730343, 1.854163], [0.001538, 2.731128, 9.336818], [0.006466, 2.737155, 16.801742], [2.733373, -0.00372, 5.60297], [2.733038, 0.000372, 13.071545], [5.464078, 2.727859, 5.603018], [5.461462, 2.731872, 13.071545], [5.448994, 2.743191, 20.464928], [1.170192, 1.55943, 22.411545], [1.232698, 1.498782, 30.397216], [1.232368, 1.506154, 38.267566], [3.922234, 1.188918, 22.57628], [3.964198, 1.232676, 30.39719], [3.962516, 1.23913, 38.299709], [4.095658, 1.324926, 46.289889], [1.528472, 4.257046, 22.456187], [1.498802, 4.230282, 30.397216], [1.504062, 4.232101, 38.266934], [4.293522, 3.898186, 22.553161], [4.230302, 3.964176, 30.39719], [4.225463, 3.964806, 38.299146], [4.142016, 4.085964, 46.288421], [5.520921, 0.006365, 24.481283], [5.46266, -2.5e-05, 32.368445], [5.508909, -0.00287, 40.24773], [2.675429, 2.727797, 24.48047], [2.73184, 2.731475, 32.368445], [2.681529, 2.730048, 40.25796], [1.494693, 1.233299, 26.478457], [1.498802, 1.232667, 34.339673], [1.473105, 1.259542, 42.281635], [4.220205, 1.48374, 26.435412], [4.230302, 1.498774, 34.339698], [4.206872, 1.478158, 42.170681], [1.239087, 3.965349, 26.477653], [1.232698, 3.964167, 34.339673], [1.257553, 3.987282, 42.283146], [3.975111, 4.215226, 26.427376], [3.964198, 4.230274, 34.339698], [3.981995, 4.208837, 42.171804], [-0.116838, -0.009381, 20.573477], [-0.013936, -0.001741, 28.424593], [0.00034, -3.4e-05, 36.310926], [-0.107684, -0.00079, 44.207174], [2.745988, 2.73248, 28.424717], [2.73116, 2.731466, 36.310926], [2.847617, 2.729152, 44.186169], [-0.016434, 0.002057, 22.495684], [0.0, -2.1e-05, 30.397204], [0.004515, 0.001208, 38.311768], [2.736466, 2.735855, 22.498393], [2.7315, 2.731479, 30.397204], [2.726078, 2.73287, 38.260914], [2.706751, 2.729705, -0.090321], [0.004845, -0.006406, 26.453254], [0.0, -3e-05, 34.339686], [-0.010202, 0.000361, 42.290458], [2.727691, 2.724144, 26.454709], [2.7315, 2.73147, 34.339686], [2.736628, 2.732044, 42.178103], [2.728009, -0.011983, 24.505619], [2.731104, -2.5e-05, 32.368445], [2.729629, 0.005576, 40.254665], [0.003042, 2.719925, 24.501188], [0.000396, 2.731475, 32.368445], [0.000235, 2.737254, 40.255032], [2.724325, 0.012077, 20.505355], [2.734678, -0.006236, 28.429064], [2.731896, -3.4e-05, 36.310926], [2.72512, -0.006463, 44.182195], [5.460921, 2.725785, 28.429218], [5.462604, 2.731466, 36.310926], [5.463906, 2.72514, 44.184392]]}}, "run_times": ["r²SCAN relaxation of a strained layer in the DFT code, 4 runs (20 atoms): 23 to 36 s each on 16 vCPUs (AMD EPYC).", "r²SCAN bands and permittivity of a strained layer in the DFT code, 2 runs (20 atoms): 63 to 117 s each on 16 vCPUs (AMD EPYC, Intel Xeon).", "r²SCAN, HSE06, dielectric-dependent hybrid and spin–orbit levels of a strained layer in the DFT code, 2 runs (20 atoms): 139 to 347 s each on 16 vCPUs (Intel Xeon).", "r²SCAN relaxation of the superlattice (120 atoms): 319 s on 16 vCPUs (Intel Xeon)."]}